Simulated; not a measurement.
{"formula": "Nd2Zn6Ge3", "space_group": "P-62m", "property": "surface energy and work function", "of": {"face": "(1 1 -2 1)", "terminations": ["Zn, with Ge at 0.32 Å beneath it as cut", "4 Zn, with Zn at 0.34 Å beneath it as cut"]}, "method": {"name": "r²SCAN on a slab", "program": "our DFT code", "known_error": "In our r²SCAN tests, work functions were 0.2 eV too low on average and up to 0.7 (37 faces of 16 crystals), and five elements' mean surface energies within 21% of measurement; compounds' are untested."}, "notes": ["The surface stress is rough: in our test on one face of a metal, it went from 0.8 to 1.9 N/m with the mesh and the thickness.", "The cut breaks 13.6 Nd–Zn (3.23 to 3.40 Å), 8.2 Nd–Ge (3.13 Å), 8.2 Zn–Ge (2.51 to 2.61 Å) and 8.2 Zn–Zn (2.81 Å) bonds per nm², for the two new faces together.", "The slab's two sides differ, so its energy and stress are their means, and any pair of numbers is in the order of the terminations.", "The slab is bare and stoichiometric. A learned potential (PET-OMat) chose its cut and starting positions, from which r²SCAN relaxed it, with its middle held. A reconstruction may have been missed, and no other thickness was tried.", "The remaining notes are on the crystal's structure and ground state.", "Nd is calculated as trivalent, with its 4f electrons held in the core, so their moment and levels are left out. Its PAW file is pslibrary's, regenerated with an added f projector that was set by agreement with VASP."], "structure": {"cell": {"a": 7.597, "c": 4.081}, "sites": [["Nd", "2c", "1/3", "2/3", 0], ["Zn", "3f", 0.1884, 0, 0], ["Zn", "3g", 0.7108, 0, 0.5], ["Ge", "3g", 0.3802, 0, 0.5]], "relaxed_in": "r²SCAN", "starting_structure": "a measured one from the Crystallography Open Database", "slab": {"atoms": 44, "thickness_A": 11.1, "surface_cell": {"a": 8.62, "b": 8.62, "gamma": 99.4}}}, "values": {"mean_surface_energy_J_per_m2": 1.0, "work_function_eV": [4.36, 3.85], "mean_tensile_surface_stress_averaged_over_directions_N_per_m": 1.0, "outer_atoms_move_out_from_slab_middle_A": [{"Zn": -0.53}, {"Zn": {"least": -0.18, "greatest": 0.06}}]}, "ground_state": {"method": "r²SCAN", "program": "our DFT code", "energy_above_hull_meV_per_atom": 0, "magnetic_order_without_4f_moments": "none"}, "notes_on_the_results": {"notes": ["Another cut of this face gives 1.09 J/m², as the mean of its two sides."]}, "run_times": {"this_property": ["The learned potential PET-OMat, first guess at the structure, which DFT may not use (11 atoms): 7 s on 4 vCPUs (AMD EPYC).", "The learned potential PET-OMat, screening and relaxations of candidate slabs, 3 runs (at most 112 atoms): from 26 s (1 face) to 2.4 min (11 faces) on 16 vCPUs, summing to 3.6 min.", "Our DFT code, r²SCAN relaxation in a fixed cell (44 atoms, 25 k-points, cell with vacuum, 6 steps): 7 s on one H100 GPU.", "Our DFT code, r²SCAN relaxation in a fixed cell, 3 runs (cell with vacuum): from 34 s (33 atoms, 25 k-points, 5 steps) to 9.8 min (88 atoms, 15 k-points, 8 steps) on 16 vCPUs, summing to 11 min.", "Our DFT code, r²SCAN single point, 4 runs: from 43 s (11 atoms, 1,024 k-points) to 5.3 min (44 atoms, 49 k-points, cell with vacuum) on 4 vCPUs, summing to 9.5 min.", "Our DFT code, r²SCAN single point, 2 runs: 9 s (22 atoms, 672 k-points) and 14 s (88 atoms, 28 k-points, cell with vacuum) on one H100 GPU.", "Our DFT code, r²SCAN single point, 2 runs (cell with vacuum): 35 s (33 atoms, 64 k-points) and 79 s (22 atoms, 112 k-points) on 16 vCPUs (Intel Xeon).", "Together these used 5.0 vCPU-hours and 30 s of an H100.", "These runs were for 4 cuts of its faces together."]}}